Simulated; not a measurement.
{"formula": "TiSe", "space_group": "P6_3/mmc", "property": "Bader charges", "method": {"name": "r²SCAN, with Bader's analysis of the density", "program": "our DFT code", "known_error": "In our tests on over 100 crystals, our DFT code's and VASP's mean charges of an element differed by 0.01 e in the median, and by about 0.3 e at most, in perchlorates, where our DFT code's match a calculation with all the electrons."}, "notes": ["A Bader charge is not an oxidation state: in a salt it's usually smaller, and in an alloy it also counts how the atoms share the space.", "Our own script averages the atoms' charges, and gives any maximum of the density on a bond between two like atoms of a non-metal or metalloid to those atoms.", "Electrons between the atoms, as in an electride, count as an atom's unless the density has a maximum there.", "The remaining notes are on the crystal's structure and ground state.", "A real form can lie above another if it is made at high pressure or temperature. DFT can also misrank two forms, as r²SCAN puts rutile above anatase, and hcp Co above bcc.", "A non-collinear magnetic order, of which none was calculated, may be lower.", "Without a U, r²SCAN can turn an insulating sulfide or selenide with moments into a metal, as r²SCAN did GaV₄S₈ in our tests, though most such metals had no gap in HSE06 either."], "caution": "The crystal's structure or ground state is in some doubt; see the notes after the results.", "structure": {"cell": {"a": 3.549, "c": 6.62}, "sites": [["Ti", "2a", 0, 0, 0], ["Se", "2c", "1/3", "2/3", 0.25]], "relaxed_in": "r²SCAN", "starting_structure": "a measured one from the Crystallography Open Database"}, "values": {"mean_charges_e": {"Ti": 1.37, "Se": -1.37}, "mean_basin_volumes_Å3": {"Ti": 11.2, "Se": 24.9}}, "ground_state": {"method": "r²SCAN", "program": "our DFT code", "energy_above_hull_meV_per_atom": 34, "magnetic_order": "antiferromagnetic"}, "notes_on_the_results": {"notes": ["The remaining notes are on the crystal's structure and ground state.", "Its volume ends 6% larger and its cell's c ends 6% longer than in the measured structure from which it began, which is beyond the usual error.", "The crystal lies 34 meV per atom above another structure of this formula, one built by analogy with a form of TiS, in space group P-6m2.", "Only some starts reach its moments, and DFT often gives such a metal moments that the real one lacks, so this one's may not be real.", "In its magnetic order, a distortion strains the crystal by up to 0.4%, which is averaged out in the structure that is given."]}, "run_times": {"this_property": ["Our DFT code, r²SCAN single point with Bader charges (8 atoms, 2,000 k-points, spin-polarised): 1.8 min on 16 vCPUs (Intel Xeon)."]}}